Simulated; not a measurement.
{"title": "GeCl₂ leaving (*Ge)₂(*SiCl)GeCl, with its neighbour's Cl, on bare Si₀.₅Ge₀.₅(100), with buckled dimers (p(2×2)) (after 1 Cl₂)", "sort": "elimination of a divalent product", "process": "chemical etching, by neutral molecules or atoms in a vacuum, with no ions, light or solvent", "equation": "(*Ge)₂(*SiCl)GeCl → the surface without it + GeCl₂(g)", "notation": "A star marks an atom that is bound to the rest of the solid, a dot a dangling bond, and (g) one molecule or atom in the gas.", "surface": "bare Si₀.₅Ge₀.₅(100), with buckled dimers (p(2×2)). The surface had already been through *Ge + *Si + Cl₂(g) → *Ge–Cl + *Si–Cl. Each earlier step gave the lowest such product that a search found, whatever its barrier.", "series": [{"series": "A surface atom takes its neighbour's end group and leaves with two (the earlier steps: 1 × Cl₂; the group that moves: Cl)", "what_changes": "the surface and its site", "here": "bare Si₀.₅Ge₀.₅(100), with buckled dimers (p(2×2)); Ge"}, {"series": "A surface atom takes its neighbour's end group and leaves with two (the surface: bare Si₀.₅Ge₀.₅(100), with buckled dimers (p(2×2)); the earlier steps: 1 × X₂; the group that moves: X; the atom: Ge)", "what_changes": "the halogen X", "here": "Cl"}], "method": {"slab": "The slab was cut from the bulk crystal, with 7 atomic layers and an H-capped back. The lowest 2 layers and their H are held. For this record DFT relaxed all but the 32 held atoms of the slab's 74 (Ge₂₈Si₂₈H₁₆Cl₂), in a periodic cell of 11.07 by 11.07 Å at 90° (1.22 nm²) that is 25 Å high. The cell's sides and the held atoms' places were set beforehand, with our DFT code, another plane-wave PAW code.", "dft": "Plane-wave PAW DFT in VASP 6.6.1, with a cutoff of 500 eV, a 2×2 mesh of k-points shifted from Γ by 0.5 and 0.5 of a step, Gaussian smearing of 0.01 eV and a dipole correction. Each gas is one molecule in a box, at the same cutoff. The PAW datasets are VASP's Cl_h, Ge_GW, Ge_d, H_GW and Si, whose projectors are applied in real space on slabs. Of an element's two, the one with the d shell as valence is for its atoms in the bonds that the search named, those that leave, those bound to N, O or F before the step, and a gas's. Structures were converged on r²SCAN+rVV10's own forces, to 0.03 eV/Å unless a doubt says otherwise, by our optimiser, in which a learned potential only chooses the next point. Each energy is then a single point from a fresh start, with its total moment held at a whole number. Where a closed shell on a slab had orbitals that polarise easily, or a narrow gap, a start with opposed moments was tried too, and a triplet if that won, if the gap was narrow or, in r²SCAN+rVV10, if one atom had filled and empty levels close together. A molecule with a small gap was tried at other total moments. Other methods began from r²SCAN+rVV10's moments, and on a slab kept an open shell's total. The lowest state is given, and that search can miss a lower one. The values in HSE06-D3(BJ), rev-vdW-DF2 and RPBE are such single points on r²SCAN+rVV10's structures, and not those methods' own minima or saddles. RPBE has no dispersion term, so can put a state that dispersion binds, as it does a large adsorbed molecule, far too high. The values on a finer k-mesh are single points on the same structures. Short launches in RPBE start each run, seed its spins, and print the charges of r²SCAN+rVV10's orbitals, which they then hold still. Their energies and forces, of which VASP can warn, aren't used. HSE06's exact exchange is on VASP's coarser grid (PRECFOCK = Fast), which by an estimate puts about 1% of such cases off by 0.02 to 0.05 eV, or over 10% of a small value.", "search": "Paths were searched with the potential PET-MAD (PET-MAD-S 1.6, learned from r²SCAN without spin), with D3(BJ) added. From 3 choices of reacting atoms it relaxed 95 poses with the bonds half made, tried to climb from 9 of them to saddles, and drove the bonds from 26 other starts, and found 6 paths, repeats included. The choices were of these sorts: directly; with the two other neighbours drawn together; with the giver drawn towards the vacancy. 3 of the lowest paths were then tried in DFT. The record gives the lowest, preferring those without side reactions. Each saddle has a negative curvature in DFT, and was followed down on both sides. A lower path, or another reaction altogether, may exist. Beside those counts, a second search from 23 new starts, with another learned potential, offered DFT two further paths. The lowest product was also sought by a second search, from new starts.", "zero_point_terms": "They are harmonic, from the vibrations of 14 atoms at and around the reacting bonds, with all the others held. DFT's are from central differences of 0.03 Å, which soften the turning of an X–H, so that a free H₂'s or HF's reads up to about 200i cm⁻¹. "}, "known_errors": ["Against seven measured activation energies of eliminations from silanes, halodisilanes and germanes in the gas, r²SCAN+rVV10 with zero-point terms was off by 0.18 eV on average (8%), and missed our mark on the changes between like reactions (0.28 eV off, or about 100% of their mean size). On those molecules ωB97M-V (7%) and CCSD(T) (5%) met our marks. Taking SiF₂, SiCl₂, GeCl₂ or GeBr₂ out of a whole dimer on a perfect (100) terrace needed about twice the energy that their measured desorption temperatures imply (2.1 eV or 93% more, for an assumed prefactor of 10¹⁴ per second), which missed our mark, so a real face probably loses them by another route. These checks, and any counts of repeated searches, are from calculations in our DFT code, another code. The quickest 26 of 28 steps that were searched afresh in both codes had the same sort of outcome, though in one a search found only a part of the path. Their r²SCAN+rVV10 barriers and other energies differed by a mean 0.018 eV (under 2%), and by at most 0.05 eV but for two reaction energies (0.13 and 0.28 eV), whose searches probably found different products. The other 2 weren't compared.", "In a random 44 steps with a whole barrier, a harder search from another seed moved that by a mean 0.04 eV (3%), and lowered no highest saddle by over 0.05 eV, but in two it found only a barrier 0.3 or 0.5 eV (5 or 48%) higher. Of eight with a partial or stray path, it lowered one by 1.05 eV (75% of those barriers' mean). Of 11 with no barrier, it gave a saddle in one. ", "Energies are electronic ones, extrapolated to no smearing, with no zero-point, thermal or entropy terms and no spin–orbit coupling. They hold for this slab and coverage, and the slab's size wasn't varied for this case.", "A surface that earlier steps prepared may not be in its lowest form. "], "doubts": ["This takes an atom from a perfect terrace, and leaves its neighbour stranded beside the vacancy. On a real face that neighbour can move away, and atoms at steps and defects can leave first, which weren't calculated.", "The alloy is one random arrangement, with each layer half Ge and every dimer Si–Ge, whereas Ge gathers at a real face.", "Some of these results are doubtful; see the notes after them."], "reacting_bonds": {"mechanism_searched": "The reacting Ge atom takes Cl from a neighbour to which it's bonded, and parts from all three of its neighbours. It may rest on others before it desorbs.", "site_and_mechanism": "directly", "bonds_to_form": ["Ge52–Cl74"], "bonds_to_break": ["Si49–Cl74", "Ge52–Ge44", "Ge52–Ge45", "Ge52–Si49"]}, "outcome": "One saddle was found on the path. After that the new bonds are made, but what leaves had to be dragged off, and fell back when it was let go, so the path's end is no minimum. The path's end lies 1.36 eV above the saddle, so the whole step needs more than its barrier. The step's largest rise is from the surface before the step to the products apart.", "values": [{"quantity": "barrier, for a part of the step", "definition": "The energy of the saddle less that of the surface before the step.", "eV": {"r²SCAN+rVV10": 2.78, "HSE06-D3(BJ)": 2.81, "rev-vdW-DF2": 2.27, "RPBE": 2.43, "r²SCAN+rVV10 on a finer k-mesh": 2.79}, "agreement": "The slab's 3 methods with dispersion span 0.54 eV, or 19% of r²SCAN+rVV10's value.", "zero_point_term_to_add_eV": {"r²SCAN+rVV10": -0.06}}, {"quantity": "largest rise", "definition": "Each method's own largest rise from one state to a later one, between the reactants and the products, among the states that it calculated. In r²SCAN+rVV10 it's from the surface before the step to the products apart.", "eV": {"r²SCAN+rVV10": 4.72, "HSE06-D3(BJ)": 5.08, "rev-vdW-DF2": 3.99, "RPBE": 3.28, "r²SCAN+rVV10 on a finer k-mesh": 4.75}, "agreement": "The slab's 3 methods with dispersion span 1.09 eV, or 23% of r²SCAN+rVV10's value.", "zero_point_term_to_add_eV": {"r²SCAN+rVV10": -0.1}}, {"quantity": "reaction energy", "definition": "The energy of the products apart less that of the surface before the step. It's negative where the step releases energy. The surface after is the lowest of 2 relaxed forms.", "eV": {"r²SCAN+rVV10": 4.72, "HSE06-D3(BJ)": 5.08, "rev-vdW-DF2": 3.99, "RPBE": 3.28, "r²SCAN+rVV10 on a finer k-mesh": 4.75}, "agreement": "The slab's 3 methods with dispersion agree on the sign, and span 1.09 eV, or 23% of r²SCAN+rVV10's value. RPBE, without dispersion, has the same sign as r²SCAN+rVV10.", "zero_point_term_to_add_eV": {"r²SCAN+rVV10": -0.1}}, {"quantity": "reaction energy to the lowest product found", "definition": "The same equation's energy, to the lowest product of a separate search over sites and conformers, which a learned potential proposed and DFT relaxed. No path to that product was calculated. This case's series take this value. Its route or site: with the giver drawn towards the vacancy. In it Ge44 is bonded to Si51, Ge36, Ge39 and Si49; Ge45 is bonded to Si53, Si40 and Si37; Si49 is bonded to Ge41, Si42, Ge44 and Ge36. The lowest product also has Ge36–Si49 formed, which its energy includes.", "eV": {"r²SCAN+rVV10": 4.62, "HSE06-D3(BJ)": 4.97, "rev-vdW-DF2": 3.83, "RPBE": 3.12, "r²SCAN+rVV10 on a finer k-mesh": 4.64}, "agreement": "The slab's 3 methods with dispersion agree on the sign, and span 1.14 eV, or 25% of r²SCAN+rVV10's value. RPBE, without dispersion, has the same sign as r²SCAN+rVV10."}], "notes": ["Where two minima follow each other on the path, the saddle between them wasn't located. They can differ in conformation or in bonding.", "No rate is given, since the barrier or the vibrations that were calculated don't support one."], "states": {"about": "All of these are r²SCAN+rVV10's, unless a key names another method. An atom's number is its place in the cell, and a bonded neighbour is any atom within about 1.3 times the sum of the covalent radii, which at a saddle can be a mere contact. Energies count from the surface before the step, with any arriving gas far away. An imaginary wavenumber is from DFT's curvature along a direction that the optimiser's model gave, so its size is roughly a lower limit. A slab's gap and edges are those of the whole thin slab at its k-points, surface states and underside included, so they aren't the material's own. Those points omit Γ, so they can overstate even the slab's gap, and serve only to compare states. Where a molecule has no bound empty level, its LUMO is a state of its box. The dipole is the whole cell's, and is positive where its positive end is on top. Bader's charges are left out where their basins were doubtful, and on a slab with covalent bonds between like atoms, where their signs can mislead. Hirshfeld's are on another scale, and are usually several times smaller. ", "in_order": [{"state": "the surface before the step", "is": "a minimum", "energy_eV": 0.0, "lengths_Å": {"Ge52–Cl74": 3.68, "Si49–Cl74": 2.07, "Ge52–Ge44": 2.46, "Ge52–Ge45": 2.47, "Ge52–Si49": 2.47}, "bonded_neighbours_Å": {"Ge44": "Si51 2.36, Ge52 2.46, Ge39 2.46, Ge36 2.50", "Ge45": "Si53 2.38, Si37 2.43, Si40 2.44, Ge52 2.47", "Si49": "Cl74 2.07, Si42 2.37, Ge41 2.41, Ge52 2.47", "Ge52": "Cl73 2.18, Ge44 2.46, Ge45 2.47, Si49 2.47", "Cl74": "Si49 2.07"}, "hirshfeld_charges_e": {"Ge44": -0.02, "Ge45": -0.02, "Si49": 0.1, "Ge52": 0.11, "Cl74": -0.1}, "gap_eV": {"r²SCAN+rVV10": 0.67, "HSE06-D3(BJ)": 1.04}, "band_edges_from_the_vacuum_eV": {"r²SCAN+rVV10": {"highest_filled": -5.67, "lowest_empty": -5.0}, "HSE06-D3(BJ)": {"highest_filled": -5.86, "lowest_empty": -4.82}}, "dipole_e_Å": -0.46}, {"state": "the path's start", "is": "a minimum", "energy_eV": 0.0, "lengths_Å": {"Ge52–Cl74": 3.68, "Si49–Cl74": 2.07, "Ge52–Ge44": 2.46, "Ge52–Ge45": 2.46, "Ge52–Si49": 2.47}}, {"state": "the saddle", "is": "a saddle", "energy_eV": 2.78, "lengths_Å": {"Ge52–Cl74": 3.22, "Si49–Cl74": 2.1, "Ge52–Ge44": 2.54, "Ge52–Ge45": 3.82, "Ge52–Si49": 3.62}, "angles_deg": {"Si49–Cl74–Ge52": 83, "Ge44–Ge52–Cl74": 109, "Ge45–Ge52–Cl74": 68, "Si49–Ge52–Cl74": 35}, "bonded_neighbours_Å": {"Ge44": "Si51 2.40, Ge39 2.45, Ge36 2.47, Ge52 2.54", "Ge45": "Si53 2.36, Si37 2.44, Si40 2.60, Si49 2.97", "Si49": "Cl74 2.10, Si42 2.35, Ge41 2.47, Ge45 2.97", "Ge52": "Cl73 2.23, Ge44 2.54", "Cl74": "Si49 2.10"}, "hirshfeld_charges_e": {"Ge44": -0.06, "Ge45": -0.03, "Si49": 0.13, "Ge52": 0.23, "Cl74": -0.08}, "gap_eV": {"r²SCAN+rVV10": 0.61, "HSE06-D3(BJ)": 0.93}, "dipole_e_Å": -0.24}, {"state": "intermediate 1", "is": "a minimum", "energy_eV": 2.71, "lengths_Å": {"Ge52–Cl74": 2.71, "Si49–Cl74": 2.16, "Ge52–Ge44": 2.59, "Ge52–Ge45": 4.07, "Ge52–Si49": 3.7}, "other_bonds_since_the_reactants": "Ge45–Si49 formed"}, {"state": "the path's end", "is": "no minimum, but the point to which the atoms were dragged", "energy_eV": 4.14, "lengths_Å": {"Ge52–Cl74": 2.22, "Si49–Cl74": 3.78, "Ge52–Ge44": 3.71, "Ge52–Ge45": 4.84, "Ge52–Si49": 4.57}, "other_bonds_since_the_reactants": "Si37–Si49 and Ge45–Si49 formed"}, {"state": "the surface after the step", "is": "a minimum", "bonded_neighbours_Å": {"Ge44": "Si51 2.36, Ge39 2.47, Ge36 2.48", "Ge45": "Si53 2.37, Si37 2.44, Si40 2.61, Si49 2.74", "Si49": "Si42 2.32, Si37 2.74, Ge41 2.47, Ge45 2.74"}, "hirshfeld_charges_e": {"Ge44": -0.06, "Ge45": 0.0, "Si49": 0.1}, "gap_eV": {"r²SCAN+rVV10": 0.42, "HSE06-D3(BJ)": 0.62}, "band_edges_from_the_vacuum_eV": {"r²SCAN+rVV10": {"highest_filled": -5.02, "lowest_empty": -4.6}, "HSE06-D3(BJ)": {"highest_filled": -5.05, "lowest_empty": -4.44}}, "dipole_e_Å": -0.2, "other_bonds_since_the_reactants": "Si37–Si49 and Ge45–Si49 formed"}, {"state": "the leaving gas", "is": "a molecule of GeCl₂", "lengths_Å": {"Ge52–Cl74": 2.18}, "bonded_neighbours_Å": {"Ge52": "Cl73 2.18, Cl74 2.18", "Cl74": "Ge52 2.18"}, "hirshfeld_charges_e": {"Ge52": 0.36, "Cl74": -0.18}, "homo_lumo_gap_eV": {"r²SCAN+rVV10": 3.59, "HSE06-D3(BJ)": 4.34}}]}, "structures": {"about": "Positions in Å of the reacting groups and the atoms that hold them, with the vacuum along +z. The minima and saddles are r²SCAN+rVV10's. The slab is periodic in its plane, so two bonded atoms may be printed a cell apart.", "the path's start": "Ge36 5.51 2.81 12.37; Si37 8.24 5.57 12.36; Ge39 8.35 -0.03 12.64; Si40 11.12 2.75 12.57; Ge41 4.14 4.00 14.01; Si42 7.03 6.90 13.88; Ge44 6.86 1.42 13.95; Ge45 9.66 4.24 13.83; Si49 5.97 5.15 15.07; Si51 4.74 0.68 14.68; Ge52 7.73 3.41 15.11; Si53 10.35 6.35 14.70; Cl73 8.32 2.90 17.14; Cl74 5.56 5.68 17.03", "the saddle": "Ge36 5.61 2.81 12.36; Si37 8.29 5.71 12.31; Ge39 8.33 -0.07 12.60; Si40 10.96 2.79 12.67; Ge41 4.33 3.99 14.05; Si42 7.11 7.05 13.84; Ge44 6.76 1.28 13.91; Ge45 9.19 4.17 13.98; Si49 6.46 5.00 14.79; Si51 4.58 0.50 14.52; Ge52 7.30 1.84 16.34; Si53 10.13 6.23 14.64; Cl73 9.49 1.47 16.21; Cl74 6.61 4.93 16.88", "the surface after the step": "Ge36 5.67 2.71 12.38; Si37 8.26 5.66 12.30; Ge39 8.30 -0.03 12.62; Si40 10.99 2.76 12.64; Ge41 4.38 4.01 14.01; Si42 7.12 7.09 13.85; Ge44 6.91 1.40 14.08; Ge45 9.28 4.21 13.97; Si49 6.65 4.88 14.38; Si51 4.75 0.59 14.55; Si53 10.18 6.30 14.64"}, "notes_on_the_results": {"doubts": ["At the saddle none of the step's own bonds is clearly forming or breaking: each is either well beyond a bond's length or little changed by the unstable mode, in which Cl74 moves most. So it's either a very loose saddle or that of another motion on the way, such as a group's turning. Values that rest on it are this path's, and a better path may lie lower."]}, "run_times": ["search for the lowest product with the learned potential PET-MAD and D3(BJ), 2 runs (74 atoms): 118 to 127 s each on 16 vCPUs (AMD EPYC).", "r²SCAN+rVV10 relaxation in VASP, with the learned potential PET-MAD choosing the steps (72 atoms): 540 s on 16 vCPUs (AMD EPYC).", "r²SCAN+rVV10 single point in VASP, after a rough start in RPBE, 17 runs (71 to 74 atoms): 786 to 14,588 s each on 32 vCPUs (AMD EPYC, Intel Xeon).", "r²SCAN+rVV10 relaxation of a molecule in VASP, with the learned potential PET-MAD choosing the steps, 2 runs (2 to 3 atoms): 70 to 92 s each on 8 vCPUs (AMD EPYC).", "r²SCAN+rVV10 single point of a molecule in VASP, after a rough start in RPBE, 3 runs (2 to 3 atoms): 130 to 169 s each on 8 vCPUs (AMD EPYC).", "r²SCAN+rVV10 relaxation in VASP, with the learned potential PET-MAD choosing the steps, 7 runs (71 to 74 atoms): 270 to 712 s each on 32 vCPUs (AMD EPYC, Intel Xeon).", "relaxations with the learned potential PET-MAD and D3(BJ) (74 atoms): 77 s on 8 vCPUs (AMD EPYC).", "search for the step's paths with the learned potential PET-MAD and D3(BJ) (74 atoms): 3,036 s on 16 vCPUs (Intel Xeon).", "starts for a second search with the learned potential PET-MAD and D3(BJ) (74 atoms): 193 s on 8 vCPUs (AMD EPYC).", "searches for saddles and their ends with a learned potential, and not DFT (74 atoms): 127 s on one shared H100.", "single points on a second search's paths with the learned potential PET-MAD and D3(BJ) (74 atoms): 50 s on 4 vCPUs (Intel Xeon).", "r²SCAN+rVV10 search for saddles and their ends in VASP, with the learned potential PET-MAD choosing the steps (74 atoms): 33,308 s on 32 vCPUs (AMD EPYC).", "first guesses at the step's saddles with the learned potential PET-MAD and D3(BJ) (74 atoms): 229 s on 16 vCPUs (AMD EPYC).", "relaxations with a learned potential, and not DFT (71 atoms): 5 s on one shared H100.", "checks of the proposed structures with the learned potential PET-MAD and D3(BJ) (74 atoms): 31 s on 8 vCPUs (AMD EPYC).", "rev-vdW-DF2 single point in VASP, after a rough start in RPBE, 4 runs (71 to 74 atoms): 856 to 1,150 s each on 16 vCPUs (AMD EPYC, Intel Xeon).", "RPBE single point in VASP, after a rough start in RPBE, 4 runs (71 to 74 atoms): 441 to 964 s each on 16 vCPUs (AMD EPYC, Intel Xeon).", "HSE06-D3(BJ) single point in VASP, after a rough start in RPBE, 4 runs (71 to 74 atoms): 2,597 to 3,956 s each on 32 vCPUs (AMD EPYC, Intel Xeon).", "rev-vdW-DF2 single point of a molecule in VASP, after a rough start in RPBE (3 atoms): 155 s on 8 vCPUs (AMD EPYC).", "RPBE single point of a molecule in VASP, after a rough start in RPBE (3 atoms): 61 s on 8 vCPUs (AMD EPYC).", "HSE06-D3(BJ) single point of a molecule in VASP, after a rough start in RPBE (3 atoms): 34 s on 8 vCPUs (AMD EPYC).", "r²SCAN+rVV10 force constants by finite differences in VASP, 3 runs (71 to 74 atoms): 4,994 to 7,698 s each on 32 vCPUs (AMD EPYC).", "r²SCAN+rVV10 force constants by finite differences in VASP (3 atoms): 582 s on 8 vCPUs (AMD EPYC)."]}